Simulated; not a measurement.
{"formula": "CeIr2Ge2", "space_group": "P4/nmm", "property": "surface energy and work function", "of": {"face": "(0 0 1)", "terminations": ["Ce, with Ir at 1.18 Å beneath it as cut", "Ge, with 2 Ir at 1.32 Å beneath it as cut"]}, "method": {"name": "r²SCAN on a slab", "program": "dft"}, "notes": ["The cut breaks 22.1 Ce–Ge (3.26 Å), 22.1 Ce–Ir (3.34 Å) and 5.5 Ir–Ge (2.43 Å) bonds per nm², for the two new faces together.", "The slab's two sides differ, so its energy and stress are their means, and any pair of numbers is in the order of the terminations.", "The slab is bare and stoichiometric. A learned potential (PET-OMat) chose its cut and starting positions, from which r²SCAN relaxed it, with its middle held.", "The values leave out spin–orbit coupling.", "The remaining notes are on the crystal's structure and ground state.", "r²SCAN leaves the 4f electron of trivalent Ce at the Fermi level, which can make an insulator a metal. A partly filled 4f shell has several states in r²SCAN, and a calculation can end in one that is up to 0.1 eV per atom above the lowest.", "r²SCAN can give a metal moments that are too large, or that the real one lacks, and can choose the wrong order."], "caution": "Some of these results are doubtful; see the notes after them.", "values": {"mean_surface_energy_J_per_m2": null, "work_function_eV": null}, "structure": {"origin_choice": 2, "cell": {"a": 4.255, "c": 10.076}, "sites": [["Ce", "2c", 0.25, 0.25, 0.2556], ["Ir", "2a", 0.75, 0.25, 0], ["Ir", "2c", 0.25, 0.25, 0.6278], ["Ge", "2b", 0.75, 0.25, 0.5], ["Ge", "2c", 0.25, 0.25, 0.8693]], "relaxed_in": "r²SCAN", "starting_structure": "a measured one from the Crystallography Open Database", "slab": {"atoms": 20, "thickness_A": 20.2, "surface_cell": {"a": 4.25, "b": 4.25, "gamma": 90.0}}}, "ground_state": {"method": "r²SCAN", "program": "dft", "energy_above_hull_meV_per_atom": 0, "magnetic_order": "ferromagnetic", "kind_of_order_is_decided_in_this_method": false}, "notes_on_the_results": {"notes": ["Those differ slightly, which adds to the error of any difference between the runs, and can by itself fail a check.", "The slab, or the cell that it's set against, may not have kept the crystal's state of spins and orbitals. So its figures are unreliable, and none is given as a value.", "The remaining notes are on the crystal's structure and ground state.", "Learned potentials relaxed some other structures of this formula and put them higher, and DFT didn't calculate them, so one may still be lower.", "The magnetic order is undecided, since the lowest states are too close to rank with confidence."], "on_the_method": {"known_error": "None applies, since it gives no value."}}, "run_times": {"this_property": ["The learned potential PET-OMat, first guess at the structure, which DFT may not use (10 atoms): 7 s on 4 vCPUs (AMD EPYC).", "The learned potential PET-OMat, screening and relaxations of candidate slabs, 3 runs (at most 96 atoms): from 24 s (1 face) to 3.8 min (13 faces) on 16 vCPUs (AMD EPYC), summing to 4.8 min.", "r²SCAN relaxation in a fixed cell, with its SCF unconverged (50 atoms, 24 k-points, spin-polarised, cell with vacuum, 3 steps): 48 min on 16 vCPUs (AMD EPYC 9R45).", "r²SCAN relaxation in a fixed cell (50 atoms, 24 k-points, spin-polarised, cell with vacuum, 11 steps): 7.0 h on 32 vCPUs (Intel Xeon).", "r²SCAN relaxation in a fixed cell, 3 runs (spin-polarised, cell with vacuum): from 11 min (20 atoms, 81 k-points, 4 steps) to 81 min (40 atoms, 45 k-points, 5 steps) on 16 vCPUs, summing to 1.8 h.", "r²SCAN single point, with its SCF unconverged, 2 runs (spin-polarised, cell with vacuum): 62 min (50 atoms, 45 k-points) and 2.0 h (40 atoms, 91 k-points) on 16 vCPUs (Intel Xeon).", "r²SCAN single point, 2 runs (spin-polarised, cell with vacuum): 2.8 h (50 atoms, 45 k-points) and 3.2 h (40 atoms, 91 k-points) on 32 vCPUs (Intel Xeon).", "r²SCAN single point (20 atoms, 169 k-points, spin-polarised, cell with vacuum): 48 min on 16 vCPUs (Intel Xeon).", "r²SCAN single point (30 atoms, 78 k-points, spin-polarised, cell with vacuum): 6.0 min on one H100 GPU.", "r²SCAN single point, 3 runs (spin-polarised): from 37 s (10 atoms, 1,183 k-points) to 2.9 min (10 atoms, 1,170 k-points) on 16 vCPUs (Intel Xeon), summing to 5.4 min.", "r²SCAN single point (10 atoms, 1,248 k-points, spin-polarised): 4.9 min on 4 vCPUs (AMD EPYC 7R13).", "Together these used 521 vCPU-hours and 6.0 min of an H100.", "These runs were for 4 cuts of its faces together."]}}